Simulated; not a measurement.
{"formula": "CeO2", "space_group": "Fm-3m", "property": "relaxed structure and ground state", "method": {"name": "r²SCAN", "program": "dft", "in_general": "The crystal is relaxed with density functional theory in a plane-wave PAW code, using r²SCAN, a meta-GGA functional, with spin. DFT starts from a learned potential's guess (PET-MAD or PET-OMat) where that lies near the starting structure, and from the starting structure too where the guess goes far. A few collinear magnetic orders are tried wherever a moment survives, and the relaxation keeps the starting symmetry unless such an order lowers it. All this is at 0 K, for perfectly ordered crystals, without zero-point energy, spin–orbit coupling, a Hubbard U or long-range dispersion forces."}, "values": {"volume_Å3_per_atom": 13.4, "density_g_per_cm3": 7.11, "formation_energy_eV_per_atom": -3.718, "cohesive_energy_eV_per_atom": 6.94, "band_gap_eV": 2.2, "least_direct_gap_eV": 2.3, "magnetic_order": "none"}, "structure": {"cell": {"a": 5.438}, "sites": [["Ce", "4a", 0, 0, 0], ["O", "8c", 0.25, 0.25, 0.25]], "relaxed_in": "r²SCAN", "starting_structure": "a measured one from the Crystallography Open Database", "before_relaxation": {"space_group": "Fm-3m", "cell": {"a": 5.41}, "sites": [["Ce", "4a", 0, 0, 0], ["O", "8c", 0.25, 0.25, 0.25]]}}, "measured": ["Measured at 295 K: a = 5.410 Å (Artini et al., Inorganic Chemistry, 2015; COD 4343161). The relaxed volume is 1.6% larger."], "notes_on_the_results": {"notes": ["Relaxed CeO₂: space group Fm-3m, 3 atoms in the primitive cell, 13.40 Å³ per atom, 7.11 g/cm³", "Neighbours: Ce has 8 O at 2.35 Å [CeO₈ cube]. O has 4 Ce at 2.35 Å. The shortest Ce–Ce distance is 3.84 Å.", "Formation energy: −3.718 eV per atom, from fcc Ce (space group Fm-3m) and O₂ molecules.", "Cohesive energy: 6.94 eV per atom, from free atoms. The elements' own are Ce 3.97, O 2.84. These all leave out spin–orbit coupling, which usually lowers a free atom's energy more than a bound one's, and so would probably lower the crystal's cohesive energy.", "Magnetism: no moments survive from a start with parallel spins.", "Band gap (r²SCAN): 2.20 eV, indirect, from a point near k = (0.53, 0.53, 0) to L. The least direct gap is 2.30 eV, at a point near k = (0.56, 0.56, 0). Here k is in the reciprocal axes of the conventional cell."]}, "run_times": {"this_calculation": ["r²SCAN single point, 2 runs (3 atoms): 2 s (1,024 k-points) and 3 s (6×6×6 k-mesh, spin-polarised) on 4 vCPUs (Intel Xeon).", "r²SCAN relaxation (3 atoms, 6×6×6 k-mesh, 4 steps): 3 s on 4 vCPUs (AMD EPYC 9R45).", "r²SCAN single point with band energies, 2 runs (3 atoms, 6×6×6 k-mesh): 1 s (bands at 22 k-points) and 2 s (bands at 69 k-points) on 4 vCPUs (Intel Xeon).", "Together these used 44 vCPU-seconds."]}}